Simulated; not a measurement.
{"material": "amorphous Sn₆₀Ga₂₁Al₁₉ oxide", "nominal_atomic_percent": {"Al": 6.79, "Ga": 7.5, "O": 64.29, "Sn": 21.43}, "how_its_cells_were_made": "The learned potential PET-MAD-S 1.6 cooled 6 melts of about 98 atoms (starting temperature 3100 to 3700 K) at 69 to 82 K/ps, with its pressure corrected to DFT's, to 45% of their starting temperature, and then to 300 K in a few ps. VASP, in r²SCAN+rVV10 without spin, then relaxed each glass's atoms and volume at 0 K. Springs kept the hot anions from pairing. So fast a quench leaves more disorder than a real glass has, and the composition may really crystallise or unmix.", "cell": "Number 1 of 6. One cell's values scatter about the glass's.", "atoms_in_the_cell": {"Al": 7, "Ga": 7, "O": 63, "Sn": 21}, "structure": {"method": "A learned potential's quench, last relaxed in r²SCAN+rVV10 by our DFT code.", "cubic_cell_side_angstrom": 10.594, "positions_angstrom": {"Al": [[9.59, 1.08, 5.98], [3.99, 6.04, 9.85], [1.33, 5.01, 9.62], [8.94, 0.51, 1.2], [7.88, 9.5, 6.51], [1.33, 1.71, 0.4], [3.3, 7.34, 2.0]], "Ga": [[5.15, 1.04, 3.99], [5.64, 8.53, 0.68], [4.9, 10.32, 6.86], [0.44, 3.88, 4.45], [6.07, 5.5, 2.72], [4.98, 8.3, 4.41], [2.33, 0.27, 8.67]], "O": [[0.78, 1.13, 6.24], [1.43, 9.24, 9.14], [6.56, 3.39, 7.19], [4.45, 7.43, 8.72], [0.05, 5.01, 8.29], [0.54, 0.96, 9.21], [0.78, 5.85, 4.28], [0.98, 8.96, 4.21], [5.6, 8.8, 6.03], [9.59, 10.4, 2.86], [9.24, 2.35, 7.34], [6.27, 2.41, 4.49], [10.19, 1.76, 1.05], [5.75, 9.94, 3.69], [9.56, 2.54, 4.65], [2.63, 5.57, 2.08], [2.97, 1.17, 10.18], [4.0, 0.82, 5.42], [10.31, 4.23, 2.68], [8.4, 3.55, 9.75], [0.77, 3.26, 9.84], [2.21, 6.58, 9.57], [5.26, 4.28, 1.54], [4.56, 6.85, 0.79], [4.61, 4.69, 3.91], [3.16, 4.41, 9.43], [4.93, 1.22, 8.06], [9.86, 9.6, 0.59], [6.23, 7.08, 3.69], [2.52, 2.06, 7.86], [9.59, 7.85, 9.42], [0.64, 7.64, 6.91], [3.27, 9.76, 7.54], [5.34, 10.31, 0.02], [1.11, 3.71, 6.23], [3.44, 7.57, 3.79], [4.11, 9.01, 1.77], [8.02, 5.81, 8.67], [8.11, 0.29, 5.29], [7.97, 3.46, 1.61], [8.27, 0.48, 10.07], [7.58, 1.04, 2.39], [3.13, 7.05, 6.39], [1.71, 0.17, 1.54], [7.35, 5.94, 1.16], [5.57, 5.22, 9.3], [4.29, 1.66, 2.49], [2.16, 3.03, 4.0], [7.91, 7.77, 7.12], [6.7, 10.16, 7.72], [7.29, 8.86, 1.69], [6.1, 5.97, 6.34], [2.12, 3.0, 1.28], [9.4, 10.16, 7.28], [1.62, 7.76, 1.62], [4.0, 3.56, 6.52], [7.32, 4.75, 4.09], [8.32, 8.43, 4.83], [9.7, 7.41, 2.2], [6.86, 7.99, 9.92], [9.0, 5.43, 6.19], [5.78, 2.6, 9.95], [0.08, 5.45, 0.35]], "Sn": [[4.33, 3.08, 8.51], [1.74, 7.4, 5.08], [9.69, 6.71, 7.74], [7.77, 9.82, 3.48], [2.49, 7.9, 8.05], [8.31, 4.06, 7.75], [3.71, 0.26, 1.19], [2.52, 2.2, 5.78], [6.33, 6.94, 8.22], [7.64, 6.59, 5.16], [7.98, 2.76, 3.47], [5.63, 4.12, 5.53], [0.63, 6.03, 2.22], [0.54, 2.67, 7.9], [6.46, 0.75, 9.32], [3.44, 3.72, 2.48], [0.53, 9.27, 2.3], [9.79, 3.66, 0.71], [8.48, 7.6, 0.59], [10.03, 9.86, 9.16], [6.7, 4.26, 0.12]]}}, "density": {"method": "The volume that VASP's r²SCAN+rVV10 gave after the learned potential's quench.", "known_error": "It was 4% from the measured density (root mean square) in 45 oxide glasses and dense films.", "g_per_cm3": 5.83}, "thermal_conductivity": {"method": "Calculated by the harmonic theory of Allen and Feldman, in r²SCAN+rVV10 without spin, by our plane-wave PAW DFT code. That relaxed the cell's atoms again at its volume, to 0.003 eV/Å, and found its force constants by perturbation theory, at 500 eV and Γ. They were interpolated to 4×4×4 wavevectors, with the long-ranged forces of the Born charges. A mode's diffusivity sums its couplings to the others by the heat flux, and we gave that sum's delta function a Gaussian's standard deviation of 1.2 meV, which is four spacings of the lower half of the modes. The modes have Bose–Einstein statistics, and the structure is frozen at every temperature. Anharmonicity, the long free paths of sound waves, any electrons' heat and a film's interfaces are left out.", "known_error": "It usually reads low, and it failed its check on films. For about 55 bulk oxide glasses at room temperature, it gave a median 0.8 of the measured value, and 0.65 to 1.1 for eight in ten. About a quarter of those were measured as diffusivities, which we multiplied by our own heat capacities. For 19 oxide and nitride films the median was 0.8 too, but that range was 0.5 to 1.6, and it predicted the changes between one laboratory's films no better than assuming none. In–Zn and In–Ga–Zn oxides read 0.45 to 0.75, and no oxide of Hf or Zr could be checked. Other temperatures are nearly unchecked, and the cold values can be much lower still, as Si₃N₄'s was at 100 K.", "at_300_k_w_per_m_k": 0.857, "along_x_y_and_z_at_300_k_w_per_m_k": [0.878, 0.831, 0.861], "by_temperature_w_per_m_k": {"100 K": 0.422, "150 K": 0.583, "200 K": 0.704, "250 K": 0.792, "300 K": 0.857, "400 K": 0.938, "500 K": 0.984, "600 K": 1.01}}, "dielectric_response": {"method": "Perturbation theory in r²SCAN+rVV10 by our DFT code, on a shifted 2×2×2 mesh, with the ions' part from the harmonic modes at Γ. One soft mode can dominate that part in a cell.", "known_error": "These weren't themselves checked against measurements. In 356 oxide cells both constants were a median 2% above those of a method in VASP, whose static constant erred by about 25% against measured oxides. That one was 1.6 to 1.8 times too high for five of nine films with much La or Zr, and only 0.4 to 0.6 of the four highest measured constants, those of Nb₂O₅, SrTa₂O₆, LaLuO₃ and a bismuth borate.", "electronic_dielectric_constant": 3.9, "static_dielectric_constant": 12.6, "mean_born_charges_e": {"Al": 3.03, "Ga": 3.04, "O": -2.02, "Sn": 4.05}}, "run_times": ["r²SCAN+rVV10 relaxation, perturbation theory with a field and Allen–Feldman sums in our DFT code (98 atoms): 601 s on 16 vCPUs (AMD EPYC)."]}